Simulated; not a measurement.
{"formula": "MgS", "space_group": "Fm-3m", "property": "barrier to an atom's migration", "of": {"atom": "S", "mechanism": "interstitial", "path": "the easiest"}, "method": {"name": "HSE06 in a supercell, on paths from nudged elastic bands in the learned potential PET-MAD", "program": "The DFT code, with UPET 0.3.1 and ASE 3.30 for the paths", "known_error": "In our tests on 21 barriers of charged defects in insulators, nearly all of them vacancies, HSE06 missed the measured one by 0.16 eV on average and was too low in 17, where r²SCAN missed by 0.13 eV; none of those defects was neutral."}, "notes": ["The barrier is the least energy, above the lowest form of one isolated interstitial, at which the hops that were found join into an endless path. The energy to make the interstitial, its binding to other defects, and zero-point motion are left out.", "The supercell has 54 atoms and repeats every 11.0 Å, with the crystal's lattice held. The supercell is neutral, but its interstitial may pass charge to the crystal's bands, and a real one may be charged. The lattice is r²SCAN's, and HSE06's own could give another barrier.", "HSE06 samples the supercell's whole zone with one special k-point.", "Within one search, any second potential only recalculates the energies, with no atom moved, and its figures aren't given here.", "Fixed settings of the search for hops, unless a run says otherwise: BFGS relaxes the defect's forms to 0.015 eV/Å or for 150 steps, whichever comes first. A band starts with 5 to 9 images between its ends, and has springs of 1 eV/Å² and the improved tangent. FIRE moves it to 0.3 eV/Å or for 25 steps, and then, with its top image climbing and looser limits for the others, to 0.04 eV/Å or for 80 steps. A band that passes a resting place is split there. A top image that hasn't settled is then moved on its own, by BFGS. A hop is given up if its ends relax to other places, if over 0.12 eV/Å is left on its top image, or if an atom jumps over 2.2 Å between images. In a larger cell BFGS relaxes each form and saddle to 0.01 eV/Å or for 110 steps, with a saddle kept from moving along its band. Any band still running 120 minutes into the search is stopped, and so is any relaxation at 180 minutes.", "Fixed settings of DFT's correction of a hop: it takes up to 10 quasi-Newton steps, which start from the potential's force constants and move no atom over 0.2 Å. They end once the next is predicted to change the energy by under 0.02 eV, or 0.06 after the last that is allowed, and that change is added. A saddle whose first forces reach 0.15 eV/Å (rms) is also tested by a step off it, if any step is left. HSE06 takes its own such steps after the semilocal functional's, from that one's geometry and force constants wherever it has settled the cell.", "The remaining notes are on the crystal's structure and ground state.", "The gap in r²SCAN is typically 20 to 30% too narrow, by our tests."], "caution": "Some of these results are doubtful; see the notes after them.", "structure": {"cell": {"a": 5.204}, "sites": [["Mg", "4a", 0, 0, 0], ["S", "4b", 0.5, 0.5, 0.5]], "relaxed_in": "r²SCAN", "starting_structure": "a measured one from the Crystallography Open Database"}, "values": {"barrier_eV": 0.32, "path_crosses_the_crystal": "in all three directions", "hops_calculated_in_DFT": [{"between": "two like forms of the interstitial", "atoms_move_by_Å": [2.35, 1.0, 1.0], "saddle_above_the_lowest_form_eV": 0.32}, {"between": "two like forms of the interstitial", "atoms_move_by_Å": [2.04, 1.0, 1.0], "saddle_above_the_lowest_form_eV": 0.75}], "neighbours_of_the_atom_that_moves_farthest": {"at_the_limiting_saddle": "2 Mg at 2.30 Å and 2 S at 2.29 Å", "nearest_other_atom_there": "Mg at 3.09 Å", "nearest_Mg_there_had_they_not_moved": "1.84 Å"}, "by_the_learned_potential_alone": {"barrier_without_size_correction_eV": null, "energies_along_the_limiting_hop_without_size_correction_eV": [0.0, 0.18, 0.38, 0.55, 0.39, 0.17, 0.0], "limiting_hop_bows_by_Å": 0.2}}, "ground_state": {"method": "r²SCAN", "program": "dft", "energy_above_hull_meV_per_atom": 0, "magnetic_order": "none"}, "notes_on_the_results": {"notes": ["The potential's own values, the hops' lengths and the neighbours at the saddle come from structures that the learned potential PET-MAD relaxed and DFT didn't. The potential was trained on r²SCAN.", "As the potential relaxes it in this supercell, without DFT, the interstitial is a pair of S atoms 2.00 Å apart, in place of one on a site of S.", "For the interstitial and the saddle, DFT's energy is that of a structure which the potential relaxed and DFT didn't, since DFT's forces on it were already small.", "The barrier isn't corrected for the strain between the defect and its periodic copies, which is often worth 0.1 eV. The potential's correction, from a cell of 324 atoms (19.1 Å), wasn't applied, since the potential is too far from HSE06 here.", "For comparison, r²SCAN by the DFT code puts the limiting saddle 0.25 eV above the same form of the interstitial, in the same supercell, where HSE06 has 0.32. The semilocal functional's forces were already small for the interstitial and the saddle, which it left as the potential had relaxed them.", "The interstitial and the saddle were both started with a spin, and ended with none.", "On the interstitial and the saddle as the potential had relaxed them, HSE06 found forces of 0.08 and 0.04 eV/Å (rms), so small that the gain from relaxing was only estimated.", "The potential's own barrier has no value, since the top of a hop that may decide the barrier changes from 0.55 to 0.71 eV between supercells of 54 and 324 atoms. Taken as they stand, its energies give 0.55 eV in this supercell.", "The search follows a limited number of forms and hops, and can miss a lower path. Of 4 candidate hops, all were followed to a saddle, and 1 of those proved to be several hops in a row.", "The remaining notes are on the crystal's structure and ground state.", "Learned potentials relaxed some other structures of this formula and put them higher, and DFT didn't calculate them, so one may still be lower."]}, "run_times": {"this_property": ["HSE06 single point, 4 runs: from 7 s (2 atoms, 5×5×5 k-mesh) to 56 s (55 atoms, 1 k-point, spin-polarised) on 16 vCPUs, summing to 2.5 min.", "r²SCAN single point, 5 runs: from 4 s (2 atoms, 5×5×5 k-mesh) to 26 s (55 atoms, 1 k-point, spin-polarised) on 4 vCPUs (AMD EPYC), summing to 1.7 min.", "The learned potential PET-MAD, relaxations and nudged elastic bands for an interstitial's hops (55 atoms, at least 4 paths, minima and saddles relaxed again with 325 atoms): 1.9 min on 16 vCPUs (Intel Xeon).", "The learned potential PET-MAD, finite-difference Hessian to precondition DFT's steps, 3 runs (55 atoms): 36 to 38 s each on 4 vCPUs (AMD EPYC), summing to 1.9 min.", "Together these used 84 vCPU-minutes."]}}